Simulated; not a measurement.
{"series": "Defects on Ga's site in GaAs, at a charge of +2, as scatterers of heat", "what_changes": "the guest", "about": "These values are gathered from the members' own records, and the series may have further members that aren't given here. A pair of members is compared in the methods that have both. The methods disagree on it if two put it in opposite orders, each by more than any stated margin, and it's otherwise too close to tell if one is within that margin. Signs are counted likewise. A percentage is null where the mean size is within the margin. Agreement between methods doesn't show that they're right.", "quantities": [{"quantity": "the thermal resistivity that 1e20 defects per cm³ add at 300 K, in m K/kW", "methods_and_checks": ["Each value is from VASP's force constants in that method, our T-matrix for one defect, and phono3py's Boltzmann equation, with our own sum over the three lowest branches. HSE06 and PBEsol take part of their force constants from r²SCAN, so the three aren't independent. Scattering by free carriers is left out, and for dopants that give them the measured added resistivity is typically four times r²SCAN's. For other impurities r²SCAN's is typically off by a factor of 1.6, either way. Both missed our pass mark of 1.5. Defects nearly always lower the conductivity, so the tally of signs says little here."], "members": [{"member": "P", "r²SCAN": 7.17, "HSE06": 6.76, "PBEsol": 7.1}, {"member": "Sb", "r²SCAN": 6.7, "HSE06": 6.14, "PBEsol": 7.09}, {"member": "Ta", "r²SCAN": 23.3, "HSE06": 23.9, "PBEsol": 27.0}], "agreement": {"all methods": {"on_each_member's_sign": {"agree": 3, "disagree": 0}, "on_each_pair's_order": {"agree": 3, "disagree": 0}}, "HSE06 against r²SCAN": {"on_each_member's_sign": {"agree": 3, "disagree": 0}, "on_each_pair's_order": {"agree": 3, "disagree": 0}, "mean_difference": -0.123, "mean_absolute_difference_as_percent_of_the_mean_size": 4.2, "mean_absolute_difference_in_changes_between_members_as_percent_of_their_mean_size": 7.0}, "PBEsol against r²SCAN": {"on_each_member's_sign": {"agree": 3, "disagree": 0}, "on_each_pair's_order": {"agree": 3, "disagree": 0}, "mean_difference": 1.34, "mean_absolute_difference_as_percent_of_the_mean_size": 11.2, "mean_absolute_difference_in_changes_between_members_as_percent_of_their_mean_size": 22.7}}}, {"quantity": "the fall in the conductivity, as a mean over directions, at 300 K with 1e20 defects per cm³, in per cent", "methods_and_checks": ["Each value is from VASP's force constants in that method, our T-matrix for one defect, and phono3py's Boltzmann equation, with our own sum over the three lowest branches. HSE06 and PBEsol take part of their force constants from r²SCAN, so the three aren't independent. Scattering by free carriers is left out, and for dopants that give them the measured added resistivity is typically four times r²SCAN's. For other impurities r²SCAN's is typically off by a factor of 1.6, either way. Both missed our pass mark of 1.5. Defects nearly always lower the conductivity, so the tally of signs says little here."], "members": [{"member": "P", "r²SCAN": 23.6, "HSE06": 24.1, "PBEsol": 20.8}, {"member": "Sb", "r²SCAN": 22.4, "HSE06": 22.4, "PBEsol": 20.8}, {"member": "Ta", "r²SCAN": 50.2, "HSE06": 52.8, "PBEsol": 49.9}], "agreement": {"margin": 1.0, "all methods": {"on_each_member's_sign": {"agree": 3, "disagree": 0}, "on_each_pair's_order": {"agree": 2, "disagree": 0, "too_close_to_tell": 1}}, "HSE06 against r²SCAN": {"on_each_member's_sign": {"agree": 3, "disagree": 0}, "on_each_pair's_order": {"agree": 3, "disagree": 0}, "mean_difference": 1.03, "mean_absolute_difference_as_percent_of_the_mean_size": 3.2, "mean_absolute_difference_in_changes_between_members_as_percent_of_their_mean_size": 9.4}, "PBEsol against r²SCAN": {"on_each_member's_sign": {"agree": 3, "disagree": 0}, "on_each_pair's_order": {"agree": 2, "disagree": 0, "too_close_to_tell": 1}, "mean_difference": -1.57, "mean_absolute_difference_as_percent_of_the_mean_size": 4.9, "mean_absolute_difference_in_changes_between_members_as_percent_of_their_mean_size": 9.0}}}, {"quantity": "the guest's mean stiffness against being moved alone, as a change in per cent from that of the atom that it replaces", "methods_and_checks": ["Each value is from VASP's force constants in that method, our T-matrix for one defect, and phono3py's Boltzmann equation, with our own sum over the three lowest branches. HSE06 and PBEsol take part of their force constants from r²SCAN, so the three aren't independent. Scattering by free carriers is left out, and for dopants that give them the measured added resistivity is typically four times r²SCAN's. For other impurities r²SCAN's is typically off by a factor of 1.6, either way. Both missed our pass mark of 1.5."], "members": [{"member": "P", "r²SCAN": 13.0, "HSE06": 20.0, "PBEsol": 12.0}, {"member": "Sb", "r²SCAN": 19.0, "HSE06": 23.0, "PBEsol": 15.0}, {"member": "Ta", "r²SCAN": 81.0, "HSE06": 74.0, "PBEsol": 81.0}], "agreement": {"margin": 2.0, "all methods": {"on_each_member's_sign": {"agree": 3, "disagree": 0}, "on_each_pair's_order": {"agree": 3, "disagree": 0}}, "HSE06 against r²SCAN": {"on_each_member's_sign": {"agree": 3, "disagree": 0}, "on_each_pair's_order": {"agree": 3, "disagree": 0}, "mean_difference": 1.33, "mean_absolute_difference_as_percent_of_the_mean_size": 15.9, "mean_absolute_difference_in_changes_between_members_as_percent_of_their_mean_size": 20.6}, "PBEsol against r²SCAN": {"on_each_member's_sign": {"agree": 3, "disagree": 0}, "on_each_pair's_order": {"agree": 3, "disagree": 0}, "mean_difference": -1.67, "mean_absolute_difference_as_percent_of_the_mean_size": 4.4, "mean_absolute_difference_in_changes_between_members_as_percent_of_their_mean_size": 5.9}}}]}